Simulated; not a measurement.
{"formula": "MgSiP2", "space_group": "I-42d", "property": "Bader charges", "method": {"name": "r²SCAN, with Bader's analysis of the density", "program": "our DFT code", "known_error": "In our tests on over 100 crystals, our DFT code's and VASP's mean charges of an element differed by 0.01 e in the median, and by about 0.3 e at most, in perchlorates, where our DFT code's match a calculation with all the electrons."}, "notes": ["A Bader charge is not an oxidation state: in a salt it's usually smaller, and in an alloy it also counts how the atoms share the space.", "Our own script averages the atoms' charges, and gives any maximum of the density on a bond between two like atoms of a non-metal or metalloid to those atoms.", "The remaining notes are on the crystal's structure and ground state.", "The gap in r²SCAN is typically 20 to 30% too narrow, by our tests."], "structure": {"cell": {"a": 5.721, "c": 10.195}, "sites": [["Mg", "4a", 0, 0, 0], ["Si", "4b", 0, 0, 0.5], ["P", "8d", 0.2927, 0.25, 0.125]], "relaxed_in": "r²SCAN", "starting_structure": "a calculated one from the Open Quantum Materials Database"}, "values": {"mean_charges_e": {"Mg": 1.62, "Si": 2.14, "P": -1.88}, "mean_basin_volumes_Å3": {"Mg": 6.8, "Si": 8.8, "P": 33.9}}, "ground_state": {"method": "r²SCAN", "program": "our DFT code", "energy_above_hull_meV_per_atom": 0, "magnetic_order": "none"}, "run_times": {"this_property": ["Our DFT code, r²SCAN single point with Bader charges (8 atoms, 245 k-points): 9 s on 4 vCPUs (AMD EPYC)."]}}